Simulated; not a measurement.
{"formula": "La8Al", "space_group": "I4/mmm", "property": "optical response and colour of a metal", "method": {"name": "r²SCAN", "program": "dft", "known_error": "In our tests on 21 metals, its reflectance near 633 nm missed the measured one by 4 percentage points in the median, but by 19 to 28 in copper, TiN and AuAl₂, and in an earlier test by 38 in VN."}, "notes": ["The spectrum is that of independent particles, without local fields or spin–orbit coupling. The free electrons' damping isn't calculated, but taken as 0.1 eV. The transitions between bands are smeared by 0.1 eV, and their lifetimes, which would smooth peaks and dips, are left out.", "A reflectance is a flat surface's at normal incidence, and the colour is that of its mirror reflection in daylight. They and ε are means over polarisations. The film is free-standing and has that mean ε, and the sunlight is AM1.5G. The sphere is far smaller than the wavelength, and a value for a range is a mean over photon energy.", "r²SCAN misplaces the f levels of La, so the transitions from or to them are unreliable.", "The lowest plasmon is taken as the first energy at which ε₁ rises through zero with an ε₂ under 2, or under 5 if that zero is sharp. The strongest peak of energy loss can lie far higher. Over 8 eV ε₁ often grazes zero, so the plasmon can be many eV wide, and another zero could have counted. Its energy hasn't been tested against measurement."], "structure": {"cell": {"a": 11.047, "c": 5.029}, "sites": [["La", "8h", 0.3351, 0.3351, 0], ["La", "8i", 0.3088, 0, 0], ["Al", "2a", 0, 0, 0]], "relaxed_in": "r²SCAN", "starting_structure": "a calculated one from the Alexandria database"}, "values": {"unscreened_plasma_energy_of_free_electrons_eV": 3.38, "least_unscreened_plasma_energy_over_polarisations_eV": 3.08, "polarisation_of_plasmon_and_onset": "along c", "lowest_plasmon_eV": 9.71, "interband_onset_eV": null, "reflectance_percent": {"450 nm": 74, "550 nm": 74, "633 nm": 73, "650 nm": 73}, "permittivity_at_633_nm": {"ε1": -18, "ε2": 25}, "interband_ε2": {"0.5 eV": 142, "0.75 eV": 76, "1 eV": 52, "1.25 eV": 43, "1.5 eV": 35, "2 eV": 24, "3 eV": 8.0, "5 eV": 4.3}, "plasmonic_quality_−ε1/ε2_at_633_nm": 0.73, "colour_CIELAB": {"L*": 89, "a*": -1, "b*": 0, "C*": 1}, "sunlight_absorbed_by_an_opaque_piece_percent": 26, "daylight_through_a_10_nm_film_percent": 19, "width_of_hyperbolic_range_eV": 0.0, "absorption_of_a_small_sphere_in_water_um2_per_um3": {"400 to 700 nm": 13, "700 to 1350 nm": 3.2}, "mean_interband_ε2_from_800_to_2500_nm": 62}, "ground_state": {"method": "r²SCAN", "program": "dft", "energy_above_hull_meV_per_atom": 66, "magnetic_order": "none"}, "notes_on_the_results": {"notes": ["The free electrons' plasma energy is 3.38 eV (3.1 across c and 3.9 along c). The plasmon is given for light polarised along c, where the crystal conducts best. With the transitions between bands, the lowest plasmon lies at 9.71 eV, where that polarisation's ε₁ rises through zero and ε₂, with the free electrons' part, is 0.49.", "For light polarised along c, the ε₂ of the transitions between bands is already over 1 at 0.3 eV, the lowest energy that is looked at, so no onset is given. A clear window, in which it stays under 1 just above the plasmon, is looked for only where the plasmon lies under 5 eV.", "The absorption of a small sphere of it in water has no strong, clear peak between 0.5 and 5 eV, but rises to 124 μm² per μm³ by 5 eV. The sphere's plasmon needs ε₁ near −3.5 and a small ε₂."]}, "run_times": {"this_property": ["r²SCAN single point with independent-particle optics (9 atoms, 192 k-points, 226 bands, k·p interpolation between the k-points): 2.0 min on 4 vCPUs (AMD EPYC)."]}}